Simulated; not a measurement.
{"formula": "LiMnF5", "space_group": "Pmmn", "property": "orbital make-up of the electronic states", "method": {"name": "r²SCAN+U (U = 1.7 eV on Mn), with Löwdin's projections of the states", "program": "our DFT code", "known_error": "In our tests on eleven compounds of Cr to Ni, VASP's U, which acts on other orbitals than our DFT code's, gave the d states 1 to 9 points more of the valence edge, in one made the lowest empty state another band's, and moved the d states' centre up by up to 0.4 eV and the anion's p down by up to 0.6 in the five where those were compared, while another choice of orbitals often changes a share by 10 to 60% of itself."}, "notes": ["Our DFT code projects the states on free atoms' orbitals, made orthogonal by Löwdin's method, and our own script averages over energy, so counts and shares are approximate.", "A shell's centre is the mean energy of the middle 80% of its filled states, over all its element's atoms, and its marks are the means around their 10% and 90% points. Its count includes its share of the bonds, so a formally empty shell has one too.", "What a shell has below the lowest energy that is counted, as in the 2s bands of N, O and F, is left out, so its count can be short.", "Energies are from the valence-band top, and states are counted down to −12 eV. A shell may have gaps between its marks, so its centre is a mean and needn't be a level. Weight in a distant band can pull a mark far out, and the centre too.", "The U lowers the filled states of the shell that it acts on and raises the empty ones, so these figures depend on its size.", "The shares of the highest filled and the lowest empty state are means over any states that are degenerate with them. Those within 0.3 eV can differ, since a flatter band nearby can outweigh that state.", "The rest of the states lies in shells that aren't named, such as most elements' outer s, or in no orbital, as between the atoms. Most metals' empty p shells aren't projected on, so their neighbours' counts and shares take in part of that weight.", "The remaining notes are on the crystal's structure and ground state.", "In our tests on five chlorides and bromides, the gap in r²SCAN with a U was up to 1.5 eV too narrow. We have tested no fluoride, whose gap may be several eV too narrow.", "r²SCAN+U can choose the wrong magnetic order, or give one to a crystal that really has none."], "structure": {"origin_choice": 2, "cell": {"a": 6.554, "b": 7.02, "c": 3.719}, "sites": [["Li", "2a", 0.25, 0.25, 0.0596], ["Mn", "2b", 0.25, 0.75, 0.2494], ["F", "2b", 0.25, 0.75, 0.7513], ["F", "4e", 0.25, 0.0037, 0.2523], ["F", "4f", 0.0225, 0.25, 0.7482]], "relaxed_in": "r²SCAN+U (U = 1.7 eV on Mn)", "starting_structure": "a calculated one from the Materials Project"}, "values": {"filled_shells": {"Mn 3d": {"electrons_per_atom": 4.5, "centre_eV": -3.7, "lower_mark_eV": -5.1, "upper_mark_eV": -0.4}, "F 2p": {"electrons_per_atom": 5.6, "centre_eV": -2.01, "lower_mark_eV": -4.5, "upper_mark_eV": -0.4}}, "shares_within_0.3_eV_of_the_valence_band_top_percent": {"F 2p": 84, "Mn 3d": 15, "the rest": 1}, "shares_within_0.3_eV_of_the_conduction_band_bottom_percent": {"Mn 3d": 74, "F 2p": 18, "the rest": 8}, "shares_of_the_highest_filled_state_percent": {"F 2p": 72, "Mn 3d": 27, "the rest": 1}, "shares_of_the_lowest_empty_state_percent": {"Mn 3d": 76, "F 2p": 15, "the rest": 8}}, "ground_state": {"method": "r²SCAN+U", "program": "our DFT code", "energy_above_hull_meV_per_atom": 36, "magnetic_order": "antiferromagnetic"}, "notes_on_the_results": {"notes": ["The remaining notes are on the crystal's structure and ground state.", "Another structure of this formula, one from the Materials Project in space group P-1, lies 14 meV per atom below the crystal."]}, "run_times": {"this_property": ["Our DFT code, r²SCAN+U single point with density of states (28 atoms, 4×4×4 k-mesh, 648-point k-mesh for the density of states, spin-polarised): 86 s on 16 vCPUs (Intel Xeon)."]}}